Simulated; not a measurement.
{"formula": "Rb2CuVS4", "space_group": "Fddd", "property": "relaxed structure and ground state", "method": {"name": "LAK", "program": "VASP 6.6.1", "in_general": "The crystal is relaxed with density functional theory in VASP, a plane-wave PAW code, using LAK, a meta-GGA functional, with spin. DFT starts from a learned potential's guess (PET-MAD or PET-OMat) where that lies near the starting structure, and from the starting structure too where the guess goes far. A few collinear magnetic orders are tried wherever a moment survives, and the relaxation keeps the starting symmetry unless such an order lowers it. All this is at 0 K, for perfectly ordered crystals, without zero-point energy, spin–orbit coupling, a Hubbard U or long-range dispersion forces. VASP gives the energies, forces and stresses, and our own optimiser moves the atoms and the cell, with the stress corrected for the finite cutoff."}, "structure": {"origin_choice": 2, "cell": {"a": 5.487, "b": 13.458, "c": 23.461}, "sites": [["Rb", "16g", 0.125, 0.125, 0.4468], ["Cu", "8a", 0.125, 0.125, 0.125], ["V", "8b", 0.125, 0.125, 0.625], ["S", "32h", 0.1044, 0.2808, 0.9282]], "relaxed_in": "LAK", "starting_structure": "a measured one from the Crystallography Open Database", "before_relaxation": {"space_group": "Fddd", "origin_choice": 2, "cell": {"a": 5.448, "b": 13.31, "c": 23.431}, "sites": [["Rb", "16g", 0.125, 0.125, 0.4469], ["Cu", "8a", 0.125, 0.125, 0.125], ["V", "8b", 0.125, 0.125, 0.625], ["S", "32h", 0.105, 0.2802, 0.9284]]}}, "values": {"volume_Å3_per_atom": 27.07, "density_g_per_cm3": 3.17, "formation_energy_eV_per_atom": -1.242, "band_gap_eV": 1.53, "least_direct_gap_eV": 1.76, "magnetic_order": "none"}, "measured": ["Measured at 293 K: a = 5.448 Å, b = 13.310 Å and c = 23.431 Å (Rumpf et al., European Journal of Solid State and Inorganic Chemistry 34, 1187, 1997; COD 4030899). The relaxed volume is 2.0% larger. In the measured cell, the relaxed fractional coordinates put every atom within 0.01 Å of its measured place."], "notes_on_the_results": {"notes": ["Relaxed Rb₂CuVS₄: space group Fddd, 16 atoms in the primitive cell, 27.07 Å³ per atom, 3.17 g/cm³", "Neighbours: Rb has 8 S at 3.39 to 3.61 Å. Cu has 4 S at 2.32 Å and 2 V at 2.74 Å [CuS₄ tetrahedron, angles 100 to 115°]. V has 4 S at 2.18 Å and 2 Cu at 2.74 Å [VS₄ tetrahedron]. S has 1 V at 2.18 Å, 1 Cu at 2.32 Å (V–S–Cu 75°) and 4 Rb at 3.39 to 3.61 Å.", "Formation energy: −1.242 eV per atom, from bcc Rb (space group Im-3m), fcc Cu (space group Fm-3m), bcc V (space group Im-3m, antiferromagnetic in LAK, unlike the real metal) and orthorhombic S₈ (space group Fddd).", "Magnetism: no moments survive from a start with parallel spins.", "Band gap (LAK): 1.53 eV, indirect, from a point near k = (0.49, 0, 0) to a point near k = (0, 0, 0.44). The least direct gap is 1.76 eV, at a point near k = (0.46, 0, 0). Here k is in the reciprocal axes of the conventional cell."]}, "run_times": {"this_calculation": ["VASP, LAK single point (16 atoms, 15 k-points, spin-polarised, light settings): 7.8 min on 4 vCPUs (AMD EPYC).", "VASP, LAK single point (16 atoms, 81 k-points): 4.1 min on 16 vCPUs (AMD EPYC).", "The learned potential PET-OMat, finite-difference Hessian to precondition DFT's relaxation (16 atoms): 11 s on 4 vCPUs (AMD EPYC).", "VASP, LAK relaxation (16 atoms, 15 k-points, 4 steps): 4.7 min on 16 vCPUs (Intel Xeon).", "VASP, LAK single point with band energies (16 atoms, 20 k-points, bands at 84 k-points): 12 min on 16 vCPUs (AMD EPYC).", "Together these used 6.0 vCPU-hours."]}}